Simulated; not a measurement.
{"formula": "LaTaO4", "space_group": "Cmc2_1", "property": "point defect", "of": {"defect": "O vacancy", "site": ["O", "4a", 0, 0.0865, 0.5801]}, "method": {"name": "DD-RSH-CAM supercell at one k-point, with the atoms relaxed from where r²SCAN left them after a search in PBEsol, and corrected for its size", "program": "VASP 6.6.1, with our DFT code for the band gap and the permittivities, and pydefect 0.10.1 for the correction", "known_error": "Seven anion vacancies' levels were 0.2 eV from measured ones on average; those tests had no relaxation in the hybrid."}, "notes": ["VASP then relaxed the perfect cell and three of the defect's structures in DD-RSH-CAM, on the same lattice. The perfect cell's atoms moved by up to 0.04 Å, which gained 0.21 eV, and the defect's structures were given the same moves beforehand. The valence-band top is the perfect cell's highest level, moved by r²SCAN's step from its k-point to the true top. The gap of 6.14 eV is DD-RSH-CAM's by our DFT code on r²SCAN's structure, plus the 0.09 eV by which relaxing widened it at the cell's k-point. These values leave out spin–orbit coupling, which narrows the ground state's gap by 0.05 eV. DD-RSH-CAM's share of exact exchange falls from 100% at short range to 21% at long range, which is the inverse of the crystal's electronic permittivity, and is half way between at 0.3 Å. Where a band edge is made of d levels whose shell isn't full, DD-RSH-CAM's gap can be far too wide: by 1 to 3 eV in the monoxides from MnO to NiO (Liu et al., 2020, J. Phys.: Condens. Matter 32, 015502). In our tests it is 0.7 eV too wide in TiO₂, whose shell is empty, and in LiCoO₂, whose cobalt has no moment, it is 6.5 eV where HSE06 gives 4.2.", "An element's sites are numbered in the order in which the structure lists them.", "The remaining notes are on the crystal's structure and ground state.", "In a wide-gap oxide of Ti, V, Nb, Ta, Mo or W, the gap in r²SCAN is typically 0 to 15% below the measured edge of absorption, by our tests."], "caution": "Some of these results are doubtful; see the notes after them.", "values": {"host_band_gap_eV": 6.14, "stable_charges": [2, 1, 0], "further_charges_may_be_stable": true, "transition_levels": [{"charges": "+2/+1", "above_valence_band_eV": 4.82, "below_conduction_band_eV": 1.32}, {"charges": "+1/0", "above_valence_band_eV": 4.94, "below_conduction_band_eV": 1.2}], "capture_of_a_carrier": {"charge_before": 1, "captures": "hole", "zero_phonon_line_eV": 4.82, "relaxation_energy_eV": 1.2, "mean_phonon_energy_meV": 58, "huang_rhys_factor": 20.6, "classical_barrier_to_nonradiative_capture_eV": 2.74, "emission_peak_if_radiative_eV": 3.62, "emission_width_at_300_K_eV": 0.69}}, "structure": {"cell": {"a": 3.952, "b": 14.707, "c": 5.649}, "sites": [["La", "4a", 0, 0.1712, 0], ["Ta", "4a", 0, 0.4148, 0.0473], ["O", "4a", 0, 0.0865, 0.5801], ["O", "4a", 0, 0.301, 0.2536], ["O", "4a", 0, 0.3367, 0.7804], ["O", "4a", 0, 0.4692, 0.3901]], "relaxed_in": "r²SCAN", "starting_structure": "a measured one from the Crystallography Open Database"}, "ground_state": {"method": "r²SCAN", "program": "our DFT code", "energy_above_hull_meV_per_atom": 0, "magnetic_order": "none"}, "notes_on_the_results": {"notes": ["The perfect crystal gains by a distortion that a defect or a carrier set off in the larger supercell, so it is probably unstable at 0 K, and these numbers are for the undistorted form.", "Charges from +2 to 0 were calculated, in a supercell of 60 atoms whose images lie 9.5 Å apart. There, at one mean-value k-point, away from Γ, VASP relaxed 18 defect structures with PBEsol, and then, with r²SCAN, the best at each charge that the defect held. A relaxation stops, often at its first step in the second functional, once it is predicted to gain under 4 meV more in the first or 8 meV in the second, and that gain is counted. One that runs out of steps may have up to 50 meV left. The size correction (after Kumagai and Oba) uses a static permittivity of 27 to 67 by axis. Each of three sites of O had its own search through the charges. The numbers here are for the site O1, on which the defect costs least in r²SCAN, to within 0.1 eV, in mid-gap. Of the four sites that O has, only three were calculated.", "With r²SCAN, VASP also ran the states that are stable or nearly so in a larger supercell, of 120 atoms whose images lie 12.3 Å apart, but at a charge of +1, a distortion arises there by which the perfect crystal itself gains 0.06 eV. So they all keep the first cell's energies, of which that state's is less sure than usual.", "As the Fermi level rises through the gap, the defect's charge goes from +2 to +1, then 0. (+2/+1) lies 4.82 eV above the valence-band top and 1.32 eV below the conduction-band bottom. (+1/0) lies 4.94 eV above the valence-band top and 1.20 eV below the conduction-band bottom. No negative state was found to be stable in the gap.", "Counting from the valence-band top, the study from r²SCAN's energies, in HSE06's gap of 4.9 eV, has (+2/+1) at 4.00 eV; (+1/0) at 4.17 eV. That puts (+2/+1) 0.91 eV and (+1/0) 0.74 eV below HSE06's conduction-band bottom.", "At a charge of +2, its 2 nearest Ta (at first 1.99 Å away) move about 0.2 Å outwards. At a charge of +1, with one unpaired electron and 51% of the atoms' spin on two Ta, its 2 nearest Ta (at first 1.99 Å away) move about 0.1 Å outwards. At a charge of 0, its 2 nearest Ta (at first 1.99 Å away) move by under 0.05 Å on average.", "The defect's own relaxation in DD-RSH-CAM gained 0.08 eV at +2, 0.10 eV at +1 and 0.06 eV at 0.", "At a charge of +1 the defect can capture a hole from the valence-band top, which frees 4.82 eV. The atoms then move, by 4.0 amu^½ Å in mass-weighted distance, and give 1.20 eV to phonons, so the emission peaks at 3.62 eV. Of that relaxation, 0.40 eV is the correction for the cell's size, mostly for the ions' polarisation beyond it. The motion and its forces are only those within the cell. By the forces that set off that motion, the phonons' mean energy is 58 meV, and so the Huang–Rhys factor is 21. That makes the band 0.62 eV wide at half its height in the cold, and 0.69 eV at 300 K. The two states' parabolas cross 2.7 eV up, which is the classical barrier to capture without light. Any error in DD-RSH-CAM's gap passes into these energies. Stiff modes rule the phonons' mean energy, so the Huang–Rhys factor is a lower bound. This hybrid's light wasn't checked against measurement.", "No run was made at a negative charge, since the search stops where PBEsol shows no level of the defect's own for more electrons, so such a state isn't ruled out.", "The levels on the other sites are only for information, and are from r²SCAN's energies, counted from HSE06's valence-band top. On O3 it costs 0.09 eV more in mid-gap, and has (+2/+1) at 4.06 eV; (+1/0) at 4.35 eV. On O4 it costs 0.12 eV more in mid-gap, and has (+2/+1) at 4.12 eV; (+1/0) at 4.23 eV.", "The charge +1 is stable by only 0.06 eV, which is within this method's error, so it may not be stable at all.", "Another form of this crystal is 5 meV per atom lower, so this one may be unstable to a distortion that this supercell can't hold."]}, "run_times": {"this_property": ["Our DFT code, r²SCAN DFPT permittivity and Born charges with their ground state (12 atoms, 48 k-points, further k-points of its own for the field's response): 29 s on 4 vCPUs (Intel Xeon 6975P-C).", "Our DFT code, RPA@r²SCAN dielectric matrix at one q-point with its ground state (12 atoms, 6 k-points, 685 empty bands, 150 eV screening cutoff): 25 s on 16 vCPUs (AMD EPYC).", "Our DFT code, DD-RSH-CAM single point (12 atoms, 36 k-points): 30 s on 16 vCPUs (AMD EPYC).", "Our DFT code, DD-RSH-CAM's screened stand-in single point with band energies (12 atoms, 36 k-points, bands at 6 k-points): 62 s on 16 vCPUs (AMD EPYC).", "Our DFT code, HSE06 single point with band energies (12 atoms, 36 k-points, bands at 6 k-points): 65 s on 16 vCPUs (AMD EPYC).", "Our DFT code, r²SCAN single point with band energies (12 atoms, 135 k-points, bands at 4 k-points): 10 s on 4 vCPUs (AMD EPYC).", "Our DFT code, r²SCAN DFPT Γ-point phonons, permittivity and Born charges with their ground state (12 atoms, 48 k-points, further k-points of its own for the field's response): 23 s on 16 vCPUs (AMD EPYC).", "pydefect, finite-size charge corrections, 28 runs: 2 to 3 s each on 4 vCPUs (AMD EPYC), summing to 67 s.", "Its runs, timed or not, include those on the perfect crystal, and the semilocal search for the defect's structures."]}}